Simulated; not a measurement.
{"formula": "ZnS2", "space_group": "Pa-3", "property": "Seebeck coefficient against doping and temperature", "of": {"carriers": "holes"}, "method": {"name": "Boltzmann equation at a constant relaxation time, on HSE06's bands with spin–orbit coupling, as our own script fitted them to its levels and r²SCAN's", "program": "The DFT code and BoltzTraP2 26.3.1", "known_error": "In our only tests with gaps over 1 eV in r²SCAN, on three oxides and TiCoSb, whose gaps reach 2.2 eV, it fell short of all 14 measured coefficients, typically by a third."}, "notes": ["BoltzTraP2 interpolated the bands from 246 k-points that symmetry leaves distinct, and misses further points near the edges by about 4 meV.", "Each mass is that of one parabolic band with as many holes and the same conductivity or Seebeck coefficient.", "While one sign of carrier conducts, the coefficient depends on how the relaxation time changes with energy, and not on its length. The second set of values has scattering in proportion to the density of states, which in doped crystals missed measurements by more, nearly always falling short, and sometimes had the wrong sign.", "The highest power factor is sought among the dopings of 10¹⁷ to 10²¹ per cm³ that give the coefficient the carriers' own sign, and leave the Fermi level within 0.5 eV of the gap.", "Doping only moves the Fermi level in the static crystal's bands, which is crude at 10²¹ per cm³. Phonon drag and polarons are left out, and whether the crystal can be so doped or so heated isn't calculated.", "The remaining notes are on the crystal's structure and ground state.", "The gap in r²SCAN is typically 20 to 30% too narrow, by our tests."], "structure": {"cell": {"a": 5.949}, "sites": [["Zn", "4a", 0, 0, 0], ["S", "8c", 0.3994, 0.3994, 0.3994]], "relaxed_in": "r²SCAN", "starting_structure": "a calculated one from the Materials Project"}, "values": {"net_doping_per_cm3": [1e+18, 1e+19, 1e+20, 1e+21], "seebeck_coefficient_microvolt_per_K": {"300 K": [551, 354, 168, 45], "600 K": [638, 440, 246, 86], "900 K": [689, 490, 295, 120]}, "seebeck_coefficient_with_scattering_by_density_of_states_microvolt_per_K": {"300 K": [504, 308, 133, 26], "600 K": [594, 396, 205, 55], "900 K": [643, 445, 250, 80]}, "conductivity_over_relaxation_time_1e18_per_ohm_m_s": {"300 K": [0.058, 0.58, 5.6, 50], "600 K": [0.055, 0.55, 5.4, 49], "900 K": [0.052, 0.52, 5.2, 48]}, "fermi_level_below_the_valence_band_top_eV": {"300 K": [-0.1, -0.04, 0.03, 0.22], "600 K": [-0.26, -0.14, -0.01, 0.21], "900 K": [-0.43, -0.26, -0.07, 0.19]}, "conductivity_mass_in_electron_masses": {"300 K": [0.49, 0.49, 0.5, 0.56], "600 K": [0.52, 0.52, 0.52, 0.57], "900 K": [0.54, 0.54, 0.55, 0.59]}, "seebeck_mass_in_electron_masses": {"300 K": [1.6, 1.6, 1.6, 1.5], "600 K": [1.5, 1.5, 1.5, 1.5], "900 K": [1.5, 1.5, 1.5, 1.5]}, "highest_power_factor_over_relaxation_time_1e10_W_per_m_K2_s": {"300 K": 16, "600 K": 41, "900 K": 70}, "doping_at_that_power_factor_per_cm3": {"300 K": 1e+20, "600 K": 4e+20, "900 K": 7e+20}, "seebeck_coefficient_at_that_power_factor_microvolt_per_K": {"300 K": 146, "600 K": 144, "900 K": 145}, "gap_of_these_bands_eV": 2.5}, "ground_state": {"method": "r²SCAN", "program": "dft", "energy_above_hull_meV_per_atom": 145, "magnetic_order": "none"}, "notes_on_the_results": {"notes": ["The bands are r²SCAN's, corrected by a fit to HSE06's own levels at 34 k-points. Near the edges the fit misses a point that is left out of it by about 5 meV, on average.", "The bands have a gap of 2.50 eV, against a gap of 1.81 eV in r²SCAN with spin–orbit coupling.", "Within 0.3 eV of their top, the valence bands have maxima at Γ (one valley, shared by 2 bands)."]}, "run_times": {"this_property": ["r²SCAN+SOC single point with band energies, 5 runs (12 atoms, 54 k-points): from 6 s (bands at 8 k-points) to 32 s (bands at 128 k-points) on 16 vCPUs (AMD EPYC), summing to 80 s.", "r²SCAN+SOC single point with band energies (12 atoms, 54 k-points, bands at 4 k-points): 11 s on 4 vCPUs (AMD EPYC).", "Gaussian-process model of a hybrid's correction to the bands, 3 runs: 1 to 2 s each on 4 vCPUs (AMD EPYC), summing to 5 s.", "HSE06+SOC single point with band energies, 2 runs (12 atoms, 3×3×3 k-mesh, light settings): 60 s (bands at 12 k-points) and 98 s (bands at 18 k-points) on 16 vCPUs (AMD EPYC).", "BoltzTraP2, band interpolation and Boltzmann transport (12 atoms, 10 bands, 246 irreducible k-points): 4 s on 4 vCPUs (AMD EPYC).", "BoltzTraP2, band interpolation and search for valleys (12 atoms, 10 bands, 246 irreducible k-points): 2 s on 4 vCPUs (AMD EPYC).", "Together these used 65 vCPU-minutes."]}}